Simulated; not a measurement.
{"formula": "LuAuS2", "space_group": "P6_3/mmc", "property": "spin–orbit splittings at the band edges", "method": {"name": "r²SCAN with spin–orbit coupling", "program": "dft", "known_error": "In our tests on 11 semiconductors with no atom heavier than tellurium, r²SCAN's split-off energies were typically 5% under the measured ones (in Carrier and Wei, arXiv:cond-mat/0403409), while its gaps are usually too narrow, and its spin splittings have had only one test against measurement (Sakano et al., arXiv:1205.3005)."}, "notes": ["The bands, and so the gap, were made self-consistent with spin–orbit coupling, with no atom moved.", "The crystal has an inversion, which with time reversal keeps every level twofold, so no band's spins are split.", "The remaining notes are on the crystal's structure and ground state.", "The gap in r²SCAN+rVV10 is typically 20 to 30% too narrow, by our tests.", "With spin–orbit coupling a gap in r²SCAN+rVV10 is usually too narrow, so it needn't be nearer the real one than the gap without."], "caution": "The crystal's structure or ground state is in some doubt; see the notes after the results.", "values": {"r²SCAN_gap_without_the_coupling_eV": 1.8, "r²SCAN_gap_with_the_coupling_eV": 1.62, "valence_top_at": "Γ", "conduction_bottom_at": "M", "valence_spin_splitting_meV": 0, "valence_spin_splitting_coefficient_α_eV_Å": 0, "conduction_spin_splitting_meV": 0, "conduction_spin_splitting_coefficient_α_eV_Å": 0}, "structure": {"cell": {"a": 3.93, "c": 14.719}, "sites": [["Lu", "2a", 0, 0, 0], ["Au", "2c", "1/3", "2/3", 0.25], ["S", "4f", "1/3", "2/3", 0.0949]], "relaxed_in": "r²SCAN+rVV10", "starting_structure": "a calculated one, made by putting other elements into a structure from the Materials Project or the Crystallography Open Database and relaxing it with the learned potential PET-OMat"}, "ground_state": {"method": "r²SCAN+rVV10", "program": "dft", "energy_above_hull_meV_per_atom": 56, "magnetic_order": "none"}, "notes_on_the_results": {"notes": ["Without the coupling, neither edge is a threefold level that lies clear of the other bands, so no split-off energy is given.", "The remaining notes are on the crystal's structure and ground state.", "Another structure of this formula, one built by analogy in space group Pnma, lies 20 meV per atom below the crystal."]}, "run_times": {"this_property": ["r²SCAN single point, 2 runs (8 atoms): 6 s (72 k-points) and 6 s (300 k-points) on 4 vCPUs.", "r²SCAN single point with band energies, 2 runs (8 atoms, 72 k-points): 8 s (bands at 18 k-points) and 13 s (bands at 56 k-points) on 4 vCPUs (Intel Xeon).", "r²SCAN+SOC single point with band energies (8 atoms, 72 k-points, with a search for the band edges over many further k-points): 12 s on 16 vCPUs (AMD EPYC).", "Together these used 5.4 vCPU-minutes."]}}